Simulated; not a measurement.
{"formula": "Ca4GdO(BO3)3", "space_group": "Cm", "property": "the electronic and static permittivities, Born charges and optical vibrations at Γ", "method": {"name": "the dielectric response, starting from the crystal as relaxed in r²SCAN", "program": "our DFT code", "run_in": "r²SCAN, with HSE06's ε∞", "as_run": ["Our DFT code calculated the vibrations at Γ and the Born charges in r²SCAN, from the forces and the Berry phases with atoms moved, for the relaxed crystal, in its magnetic order. Perturbation theory here doesn't take that functional with spin, so the electronic permittivity is HSE06's, on the same structure. In our tests HSE06's electronic permittivity was 5% below the measured one in MnO, and 7 to 25% below PBEsol+U's in four oxides."], "by_quantity": ["birefringence: HSE06, on the structure from r²SCAN, of the electrons alone, at long wavelengths; in size", "electronic permittivity: HSE06, on the structure from r²SCAN", "refractive index: HSE06, on the structure from r²SCAN, of the electrons alone, at long wavelengths"], "in_general": "Perturbation theory gives the electronic permittivity and, except in most magnets, the Born charges. Where it can't take the ground state's functional, another stands in. Harmonic vibrations give the ions' part. Against measurements, r²SCAN's electronic permittivity was typically 5% off (HSE06's 2%), at worst 31% high or 66% low, and the top frequency 3%. Across 120 crystals, r²SCAN's static permittivity was typically 4% off below 20, and 21% above. Our DFT code gives the electrons' response and force constants. A repeat uses VASP. Our own scripts take slopes where runs give only forces or Berry phases, impose symmetry and sum rules, find the modes, and apply Gonze and Lee's formulas."}, "notes": ["Our DFT code calculated the vibrations at Γ and the Born charges in r²SCAN, from the forces and the Berry phases with atoms moved, for the relaxed crystal, in its magnetic order. Perturbation theory here doesn't take that functional with spin, so the electronic permittivity is HSE06's, on the same structure. In our tests HSE06's electronic permittivity was 5% below the measured one in MnO, and 7 to 25% below PBEsol+U's in four oxides."], "values": {"electronic_permittivity": "2.91 (in HSE06, on the structure from r²SCAN)", "static_permittivity": 10.3, "refractive_index": "1.707 (in HSE06, on the structure from r²SCAN)", "birefringence": "0.036 (in HSE06, on the structure from r²SCAN)", "lowest_optical_vibration_at_Γ_in_cm⁻¹": "42 (in r²SCAN)", "highest_vibration_at_Γ_without_the_longitudinal_shift_in_cm⁻¹": "1352 (in r²SCAN)", "highest_vibration_at_Γ_with_the_longitudinal_shift_in_cm⁻¹": 1363}, "structure": {"cell": {"a": 8.076, "b": 15.999, "c": 3.553, "beta": 101.31}, "sites": [["Ca", "4b", 0, 0.1127, 0], ["Ca", "4b", 0.1228, 0.3174, 0.3295], ["Gd", "2a", 0.3592, 0, 0.6727], ["B", "2a", 0.7341, 0, 0.3733], ["B", "4b", 0.3095, 0.1944, 0.7552], ["O", "2a", 0.1855, 0, 0.0923], ["O", "2a", 0.5599, 0, 0.2767], ["O", "4b", 0.1522, 0.1718, 0.5575], ["O", "4b", 0.3201, 0.4253, 0.4213], ["O", "4b", 0.328, 0.2689, 0.9504], ["O", "4b", 0.4474, 0.1429, 0.7528]], "relaxed_in": "r²SCAN", "starting_structure": "a measured one from the Crystallography Open Database"}, "notes_on_the_results": {"notes": ["Electronic permittivity ε∞, with the ions held: 2.94 along b, and from 2.84 to 2.96 in the plane of a and c, with a mean of 2.91. Well below the gap and above the vibrations, the mean gives a refractive index of 1.707, and the birefringence is 0.036.", "Born charges in e, as means over directions, with their range over an element's sites: Ca +2.38 to +2.44, Gd +3.75, B +1.94 to +2.11, O −2.36 to −1.85.", "Static permittivity, with the ions free and the cell held: 11.9 along b, and from 8.47 to 10.7 in the plane of a and c, with a mean of 10.3. Of the 7.42 that the ions add to the mean, 1.17 comes from the vibration at 129 cm⁻¹ (kinetic energy 51% O and 38% Ca) and 0.74 from that at 318 cm⁻¹ (55% O and 37% Ca). The lowest vibration that adds 0.1 or more is at 94 cm⁻¹ (54% Gd, 25% O and 18% Ca), and adds 0.34. The polar vibrations' mean frequency, weighted by what each adds and taken over inverse squares, is 184 cm⁻¹. That leaves out those under 94 cm⁻¹, which together add only 0.02.", "Optical vibrations at Γ, without the longitudinal shift, run from 42 to 1352 cm⁻¹, and number 51. The lowest one's kinetic energy is 49% O, 28% Ca and 22% Gd, and the highest one's 70% B and 29% O. With the field that a long polar wave brings, the highest frequency in any direction is 1363 cm⁻¹.", "For comparison, the crystal was relaxed again and calculated wholly in PBEsol. Its volume there is 1.3% smaller. That gives a mean electronic permittivity of 3.31 and a static one of 11.4, with the lowest vibration at 37 cm⁻¹."]}, "run_times": {"this_calculation": ["Our DFT code, r²SCAN finite-difference Γ-point phonons with their ground state (36 atoms, 24 k-points, spin-polarised): 65 min on 16 vCPUs (AMD EPYC).", "Our DFT code, r²SCAN single point with Berry-phase polarisation, 59 runs (36 atoms, 4×4×4 k-mesh, spin-polarised): 2.2 to 15 min each on 16 vCPUs, summing to 4.8 h.", "Our DFT code, HSE06 single point (36 atoms, 6 k-points, spin-polarised): 3.4 min on 16 vCPUs (Intel Xeon).", "Our DFT code, HSE06 DFPT permittivity and Born charges with their ground state (36 atoms, 6 k-points, spin-polarised): 14 min on 32 vCPUs (AMD EPYC).", "Our DFT code, PBEsol single point (36 atoms, 24 k-points, spin-polarised): 27 s on 4 vCPUs (AMD EPYC).", "Our DFT code, PBEsol single point (36 atoms, 90 k-points, spin-polarised): 46 s on 16 vCPUs (AMD EPYC).", "Our DFT code, PBEsol relaxation (36 atoms, 24 k-points, spin-polarised, 8 steps): 1.8 min on 16 vCPUs (AMD EPYC).", "Our DFT code, PBEsol single point with band energies, 2 runs (36 atoms, 90 k-points, spin-polarised): 81 s (bands at 27 k-points) and 99 s (bands at 67 k-points) on 16 vCPUs (AMD EPYC).", "Our DFT code, PBEsol DFPT Γ-point phonons, permittivity and Born charges with their ground state (36 atoms, 24 k-points, spin-polarised): 49 min on 16 vCPUs (AMD EPYC).", "Together these used 117 vCPU-hours."]}}